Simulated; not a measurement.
{"formula": "NdPt", "space_group": "Pnma", "property": "surface energy and work function", "of": {"face": "(1 0 0)", "termination": "Pt, with Nd at 1.02 Å beneath it as cut"}, "method": {"name": "r²SCAN on a slab", "program": "our DFT code", "known_error": "In our r²SCAN tests, work functions were 0.2 eV too low on average and up to 0.7 (37 faces of 16 crystals), and five elements' mean surface energies within 21% of measurement; compounds' are untested."}, "notes": ["The surface stress is rough: in our test on one face of a metal, it went from 0.8 to 1.9 N/m with the mesh and the thickness.", "The cut breaks 23.0 Nd–Pt (3.07 to 3.14 Å), 15.3 Nd–Nd (3.87 to 3.89 Å) and 7.7 Pt–Pt (2.95 Å) bonds per nm², for the two new faces together.", "The slab is bare and stoichiometric. A learned potential (PET-OMat) chose its cut and starting positions, from which r²SCAN relaxed it. A reconstruction may have been missed, and no other thickness was tried.", "The values leave out spin–orbit coupling.", "The remaining notes are on the crystal's structure and ground state.", "Nd is calculated as trivalent, with its 4f electrons held in the core, so their moment and levels are left out. Its PAW file is pslibrary's, regenerated with an added f projector that was set by agreement with VASP.", "The ground state's values with spin–orbit coupling are our DFT code's without it, plus the changes that VASP finds in r²SCAN, since our DFT code can't add it with our PAW files that hold 4f electrons in the core."], "structure": {"cell": {"a": 7.36, "b": 4.58, "c": 5.708}, "sites": [["Nd", "4c", 0.1828, 0.25, 0.1392], ["Pt", "4c", 0.0444, 0.25, 0.6527]], "relaxed_in": "r²SCAN", "starting_structure": "a calculated one from the Materials Project", "slab": {"atoms": 16, "thickness_A": 14.7, "surface_cell": {"a": 4.58, "b": 5.71, "gamma": 90.0}}}, "values": {"surface_energy_J_per_m2": 1.18, "work_function_eV": 3.76, "tensile_surface_stress_averaged_over_directions_N_per_m": 0.6, "outer_atoms_move_out_from_slab_middle_A": {"Pt": -0.27}}, "ground_state": {"method": "r²SCAN", "program": "our DFT code", "energy_above_hull_meV_per_atom": 0, "magnetic_order_without_4f_moments": "none"}, "notes_on_the_results": {"notes": ["Another cut of this face gives 1.29 J/m²."]}, "run_times": {"this_property": ["The learned potential PET-OMat, first guess at the structure, which DFT may not use (8 atoms): 9 s on 4 vCPUs (AMD EPYC).", "The learned potential PET-OMat, screening and relaxations of candidate slabs, 3 runs (at most 112 atoms): from 27 s (1 face) to 2.9 min (13 faces) on 16 vCPUs, summing to 3.9 min.", "Our DFT code, r²SCAN relaxation in a fixed cell (32 atoms, 28 k-points, cell with vacuum, 4 steps): 5 s on one H100 GPU.", "Our DFT code, r²SCAN relaxation in a fixed cell, 3 runs (cell with vacuum): from 25 s (16 atoms, 56 k-points, 4 steps) to 48 s (24 atoms, 40 k-points, 5 steps) on 16 vCPUs (Intel Xeon), summing to 1.8 min.", "Our DFT code, r²SCAN single point, 3 runs: from 41 s (8 atoms, 1,152 k-points) to 2.9 min (32 atoms, 50 k-points, cell with vacuum) on 4 vCPUs, summing to 4.4 min.", "Our DFT code, r²SCAN single point, 4 runs: from 17 s (8 atoms, 1,080 k-points) to 67 s (16 atoms, 120 k-points, cell with vacuum) on 16 vCPUs (Intel Xeon), summing to 2.4 min.", "Together these used 2.5 vCPU-hours and 5 s of an H100.", "These runs were for 4 cuts of its faces together."]}}